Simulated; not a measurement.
{"formula": "CaRh2Ga2", "space_group": "I4/mmm", "property": "electric field gradients and quadrupole couplings", "method": {"name": "r²SCAN", "program": "dft", "known_error": "In our tests on 74 crystals, 83 quadrupole couplings of various elements lay typically 10% from the measured ones, and within 25% four times in five, though small ones can be far off."}, "notes": ["The gradients are for atoms at rest. Vzz is the tensor's principal value of largest size. A coupling is the size of eQVzz/h, for the isotope's tabulated quadrupole moment Q (Stone, IAEA, INDC(NDS)-0833, 2021)."], "caution": "Some of these results are doubtful; see the notes after them.", "structure": {"cell": {"a": 4.287, "c": 9.86}, "sites": [["Ca", "2a", 0, 0, 0], ["Rh", "4d", 0, 0.5, 0.25], ["Ga", "4e", 0, 0, 0.3681]], "relaxed_in": "r²SCAN", "starting_structure": "a calculated one from the Open Quantum Materials Database"}, "values": {"sites": {"Ca": {"Vzz_1e21_V_per_m2": -3.16, "asymmetry": 0.0, "isotope": "43Ca", "quadrupole_coupling_size_MHz": 3.12, "highest_NQR_line_MHz": 0.668}, "Rh": {"Vzz_1e21_V_per_m2": 6.79, "asymmetry": 0.0}, "Ga": {"Vzz_1e21_V_per_m2": 2.02, "asymmetry": 0.0, "Vzz_axis": "along c (towards a neighbouring Ga)", "isotope": "69Ga", "quadrupole_coupling_size_MHz": 8.34, "highest_NQR_line_MHz": 4.17}}}, "ground_state": {"method": "r²SCAN", "program": "dft", "energy_above_hull_meV_per_atom": 0, "magnetic_order": "none"}, "notes_on_the_results": {"notes": ["By Löwdin's projections, Ga's p orbital along the axis of Vzz holds 0.80 electrons, and the two across it 0.76 each on average. These counts move charge from anions to cations, so they compare only between sites with like neighbours, and to about 0.03 electron. In our tests an imbalance of under 0.2 electron followed the gradient poorly.", "At Ca and Rh, a coarser mesh of k-points may change the gradient by up to a quarter, or by 0.04 × 10²¹ V/m² where it is small.", "The remaining notes are on the crystal's structure and ground state.", "Learned potentials relaxed some other structures of this formula and put them higher, and DFT didn't calculate them, so one may still be lower."]}, "run_times": {"this_property": ["r²SCAN single point with electric field gradients, 2 runs (5 atoms): 14 s (2,025 k-points) and 25 s (4,500 k-points) on 4 vCPUs (AMD EPYC).", "r²SCAN single point (5 atoms, 972 k-points): 11 s on 4 vCPUs (AMD EPYC).", "Together these used 3.3 vCPU-minutes."]}}